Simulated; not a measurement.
{"formula": "CuMgP2O7", "space_group": "P-1", "property": "relaxed structure and formation energy", "method": {"name": "r²SCAN+U (U = 3 eV on Cu)", "program": "dft", "known_error": "On oxides, oxysalts and halides of mono- and divalent Cu in our tests, each left out of the fit of its elements' energies, it missed measured formation enthalpies by 0.02 eV per atom on average. Its competing phases and elements may have used one too. Put on one zero, their energies agreed within 0.13 meV per atom in nine of ten, but about one magnetic run in fifty ended in another state."}, "notes": ["The hull is built from a list of measured and predicted phases of these elements, in the same method. Most of those were relaxed by a learned potential and then loosely by DFT, which in a few left the potential's cell as it was.", "The energies of the metals with a U, and of O₂, F₂ and Cl₂, each have a shift that is fitted to measured formation enthalpies.", "A label such as P1 counts that element's sites, in the structure's order.", "The formation energy is relative to Cu's fitted energy, hcp Mg, black P (measured enthalpies usually start from red P or else from white P, which lies higher) and O₂'s fitted energy.", "The relaxed crystal is itself among the listed phases, one from the Materials Project.", "Its gap is called direct or indirect in the zone of the magnetic cell, which is twice as large as the crystal's primitive cell and folds its bands.", "In our tests on ten oxides and oxychlorides of divalent Cu, the gap in r²SCAN with a U missed measured ones by 0.4 eV on average, and was from 1.0 too narrow to 0.4 too wide.", "r²SCAN+U can choose the wrong magnetic order, or give one to a crystal that really has none."], "caution": "Some of these results are doubtful; see the notes after them.", "structure": {"cell": {"a": 5.339, "b": 6.343, "c": 7.41, "alpha": 81.46, "beta": 88.09, "gamma": 71.79}, "sites": [["Cu", "2i", 0.2275, 0.3399, 0.3178], ["Mg", "2i", 0.169, 0.8424, 0.8538], ["P", "2i", 0.2699, 0.3029, 0.8788], ["P", "2i", 0.3213, 0.8099, 0.411], ["O", "2i", 0.1008, 0.1513, 0.9283], ["O", "2i", 0.1024, 0.5484, 0.8224], ["O", "2i", 0.1478, 0.0453, 0.331], ["O", "2i", 0.2011, 0.6297, 0.3912], ["O", "2i", 0.4062, 0.2288, 0.6935], ["O", "2i", 0.4063, 0.805, 0.6082], ["O", "2i", 0.4726, 0.2809, 0.0221]], "relaxed_in": "r²SCAN+U (U = 3 eV on Cu)", "before_relaxation": {"source": "a calculated one from the Materials Project", "space_group": "P-1", "cell": {"a": 5.442, "b": 6.397, "c": 7.503, "alpha": 81.92, "beta": 88.84, "gamma": 71.36}, "sites": [["Cu", "2i", 0.227, 0.3485, 0.3169], ["Mg", "2i", 0.1684, 0.8378, 0.8524], ["P", "2i", 0.2736, 0.2949, 0.8847], ["P", "2i", 0.3267, 0.8185, 0.4014], ["O", "2i", 0.1087, 0.1446, 0.9382], ["O", "2i", 0.1087, 0.54, 0.8205], ["O", "2i", 0.1447, 0.0568, 0.3346], ["O", "2i", 0.2097, 0.6442, 0.3645], ["O", "2i", 0.409, 0.2051, 0.7048], ["O", "2i", 0.4116, 0.7978, 0.6004], ["O", "2i", 0.4735, 0.2821, 0.0263]]}}, "values": {"formation_energy_eV_per_atom": -2.404, "energy_above_hull_meV_per_atom": 0, "band_gap_eV": 2.48, "gap_is_direct": false, "least_direct_gap_eV": 2.52, "density_g_per_cm3": 3.69, "volume_Å3_per_atom": 10.71, "magnetic_order": "antiferromagnetic", "kind_of_order_is_decided_in_this_method": true, "net_moment_μB_per_formula_unit": 0.0, "dimensions_of_bonding": 3, "is_polar": false, "nearest_neighbours_Å": {"P–O": 1.5, "Cu–O": 1.94, "Mg–O": 2.02}, "neighbours": {"Cu": "5 O (4 at 1.94 to 2.03 and 1 at 2.53 Å) [1 more O at 2.89 Å]", "Mg": "6 O at 2.02 to 2.18 Å [MgO₆ octahedron, angles 76 to 112°]", "P1 and P2": "4 O at 1.50 to 1.60 Å", "O1": "1 P at 1.51 Å and 2 Mg at 2.03 and 2.12 Å", "O2, O3 and O6": "1 P at 1.53 to 1.54 Å, 1 Cu at 1.94 to 2.03 Å and 1 Mg at 2.05 to 2.18 Å", "O4": "1 P at 1.50 Å and 1 Cu at 1.96 Å (P–O–Cu 150°)", "O5": "2 P at 1.59 and 1.60 Å (141° apart)", "O7": "1 P at 1.50 Å, 1 Mg at 2.02 Å and 1 Cu at 2.53 Å"}, "shortest_distances_of_other_pairs_Å": {"Cu–Mg": 3.1, "Mg–Mg": 3.27, "Cu–Cu": 3.93}, "lowest_mixture_of_other_formulas": [{"formula": "Cu2P2O7", "space_group": "C2/c", "share_of_atoms": 0.5, "formation_energy_eV_per_atom": -1.918, "structure_is_from": "the Materials Project"}, {"formula": "Mg2P2O7", "space_group": "P2_1/c", "share_of_atoms": 0.5, "formation_energy_eV_per_atom": -2.866, "structure_is_from": "the Materials Project"}], "energy_above_that_mixture_meV_per_atom": -12}, "notes_on_the_results": {"notes": ["DFT reaches this structure both by itself and after a learned potential has taken the relaxation's first steps. No distortion of lower symmetry was looked for, except any that an order of spins or orbitals brings, so the crystal may be unstable against one.", "Learned potentials relaxed some other structures of this formula and put them higher, and DFT didn't calculate them, so one may still be lower. Of those with another symmetry than this one, the nearest is in space group P2_1/c, and is estimated to lie about 30 meV per atom higher.", "Occupations of the d shells' natural orbitals, out of 1 for each spin, with U = 3 eV on Cu: Cu, majority 1.00 × 3, 0.99 × 2 and minority 1.00 × 3, 0.99, 0.27.", "The electrons with a U may settle in several states, and this is the lowest that a search found in this cell."]}, "run_times": {"relaxation_and_ground_state": ["The learned potential PET-MAD, first guess at the structure, which DFT may not use (22 atoms): 16 s on 4 vCPUs (Intel Xeon).", "r²SCAN+U single point, 28 runs (spin-polarised): from 8 s (22 atoms, 48 k-points, light settings) to 53 s (44 atoms, 84 k-points) on 16 vCPUs (AMD EPYC), summing to 7.2 min.", "r²SCAN+U single point (22 atoms, 48 k-points, light settings): 18 s on 4 vCPUs (AMD EPYC).", "r²SCAN+U search for the lowest filling of the orbitals, 2 runs (22 atoms, 12 k-points, spin-polarised, light settings): 54 to 61 s each on 4 vCPUs (AMD EPYC).", "r²SCAN+U search for the lowest filling of the orbitals (44 atoms, 8 k-points, spin-polarised, light settings): 15 s on 16 vCPUs (AMD EPYC).", "r²SCAN+U relaxation, 2 runs (22 atoms, spin-polarised, 6 steps): 18 s (24 k-points) and 25 s (48 k-points) on 16 vCPUs (AMD EPYC).", "r²SCAN+U single point with band energies, 2 runs (44 atoms, 84 k-points, spin-polarised): 58 s (bands at 52 k-points) and 91 s (bands at 108 k-points) on 16 vCPUs (AMD EPYC).", "Together these used 3.0 vCPU-hours."]}}